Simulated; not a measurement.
{"formula": "C3H7N5O6", "space_group": "P-1", "property": "electric field gradients and quadrupole couplings", "method": {"name": "r²SCAN+rVV10", "program": "dft", "known_error": "In our tests on 74 crystals, 83 quadrupole couplings of various elements lay typically 10% from the measured ones, and within 25% four times in five, though small ones can be far off."}, "notes": ["The gradients are for atoms at rest. Vzz is the tensor's principal value of largest size. A coupling is the size of eQVzz/h, for the isotope's tabulated quadrupole moment Q (Stone, IAEA, INDC(NDS)-0833, 2021). A site's number counts its element's sites in the structure's order.", "Our tests had no ²H, and no ¹⁴N in a molecule. Where water or a CH₃, NH₃ or NH₄ group turns, a measured coupling is an average, and can be far smaller.", "The remaining notes are on the crystal's structure and ground state.", "In a crystal of molecules, the gap in r²SCAN+rVV10 was typically 35 to 45% narrower than by G₀W₀ in our tests."], "caution": "Some of these results are doubtful; see the notes after them.", "values": {"sites": {"C1": {"Vzz_1e21_V_per_m2": 3.09, "asymmetry": 0.54}, "C2": {"Vzz_1e21_V_per_m2": -1.86, "asymmetry": 0.29}, "C3": {"Vzz_1e21_V_per_m2": -1.34, "asymmetry": 0.89}, "H1": {"Vzz_1e21_V_per_m2": 2.72, "asymmetry": 0.21, "isotope": "2H", "quadrupole_coupling_size_MHz": 0.188, "highest_NQR_line_MHz": 0.151}, "H2": {"Vzz_1e21_V_per_m2": 1.74, "asymmetry": 0.2, "isotope": "2H", "quadrupole_coupling_size_MHz": 0.12, "highest_NQR_line_MHz": 0.096}, "H3": {"Vzz_1e21_V_per_m2": 3.39, "asymmetry": 0.15, "isotope": "2H", "quadrupole_coupling_size_MHz": 0.234, "highest_NQR_line_MHz": 0.184}, "H4": {"Vzz_1e21_V_per_m2": 3.67, "asymmetry": 0.13, "isotope": "2H", "quadrupole_coupling_size_MHz": 0.254, "highest_NQR_line_MHz": 0.199}, "H5": {"Vzz_1e21_V_per_m2": 3.53, "asymmetry": 0.14, "isotope": "2H", "quadrupole_coupling_size_MHz": 0.244, "highest_NQR_line_MHz": 0.191}, "H6": {"Vzz_1e21_V_per_m2": 2.57, "asymmetry": 0.18, "isotope": "2H", "quadrupole_coupling_size_MHz": 0.177, "highest_NQR_line_MHz": 0.141}, "H7": {"Vzz_1e21_V_per_m2": 3.48, "asymmetry": 0.15, "isotope": "2H", "quadrupole_coupling_size_MHz": 0.24, "highest_NQR_line_MHz": 0.189}, "O1": {"Vzz_1e21_V_per_m2": 21.3, "asymmetry": 0.88, "isotope": "17O", "quadrupole_coupling_size_MHz": 13.2, "highest_NQR_line_MHz": 3.55}, "O2": {"Vzz_1e21_V_per_m2": 21.7, "asymmetry": 0.6, "isotope": "17O", "quadrupole_coupling_size_MHz": 13.4, "highest_NQR_line_MHz": 3.79}, "O3": {"Vzz_1e21_V_per_m2": -14.2, "asymmetry": 0.22, "isotope": "17O", "quadrupole_coupling_size_MHz": 8.8, "highest_NQR_line_MHz": 2.62}, "O4": {"Vzz_1e21_V_per_m2": 21.2, "asymmetry": 0.91, "isotope": "17O", "quadrupole_coupling_size_MHz": 13.1, "highest_NQR_line_MHz": 3.51}, "O5": {"Vzz_1e21_V_per_m2": 12.3, "asymmetry": 0.01, "isotope": "17O", "quadrupole_coupling_size_MHz": 7.61, "highest_NQR_line_MHz": 2.28}, "O6": {"Vzz_1e21_V_per_m2": -14.7, "asymmetry": 0.68, "isotope": "17O", "quadrupole_coupling_size_MHz": 9.1, "highest_NQR_line_MHz": 2.54}, "N1": {"Vzz_1e21_V_per_m2": 0.34, "asymmetry": 0.51, "Vzz_axis": "towards a neighbouring O", "isotope": "14N", "quadrupole_coupling_size_MHz": 0.169, "highest_NQR_line_MHz": 0.149}, "N2": {"Vzz_1e21_V_per_m2": -8.55, "asymmetry": 0.78, "Vzz_axis": "at 35° to its shortest bond (to C)", "isotope": "14N", "quadrupole_coupling_size_MHz": 4.23, "highest_NQR_line_MHz": 4.0}, "N3": {"Vzz_1e21_V_per_m2": -7.79, "asymmetry": 0.81, "Vzz_axis": "at 90° to the line to its nearest atom, an H", "isotope": "14N", "quadrupole_coupling_size_MHz": 3.85, "highest_NQR_line_MHz": 3.67}, "N4": {"Vzz_1e21_V_per_m2": -5.81, "asymmetry": 0.59, "Vzz_axis": "at 90° to the line to its nearest atom, an H", "isotope": "14N", "quadrupole_coupling_size_MHz": 2.87, "highest_NQR_line_MHz": 2.58}, "N5": {"Vzz_1e21_V_per_m2": -7.63, "asymmetry": 0.54, "Vzz_axis": "at 86° to the line to its nearest atom, an H", "isotope": "14N", "quadrupole_coupling_size_MHz": 3.77, "highest_NQR_line_MHz": 3.34}}}, "structure": {"cell": {"a": 4.919, "b": 6.674, "c": 11.975, "alpha": 99.41, "beta": 99.29, "gamma": 98.56}, "sites": [["C", "2i", 0.0272, 0.1517, 0.1291], ["C", "2i", 0.0928, 0.9957, 0.1989], ["C", "2i", 0.3296, 0.8433, 0.319], ["H", "2i", -0.0132, 0.5908, 0.2905], ["H", "2i", 0.2738, 0.7911, 0.9825], ["H", "2i", 0.2924, 0.102, 0.5768], ["H", "2i", 0.3059, 0.532, 0.0775], ["H", "2i", 0.4299, 0.2877, 0.8932], ["H", "2i", 0.5097, 0.1371, 0.2881], ["H", "2i", 0.4917, 0.6649, 0.4237], ["O", "2i", 0.067, 0.8407, 0.5546], ["O", "2i", 0.1917, 0.6547, 0.6806], ["O", "2i", 0.2021, 0.305, 0.1339], ["O", "2i", 0.2174, 0.4293, 0.4316], ["O", "2i", 0.2244, 0.8983, 0.9327], ["O", "2i", 0.3737, 0.672, 0.0686], ["N", "2i", 0.0124, 0.6887, 0.6001], ["N", "2i", 0.0742, 0.1754, 0.8011], ["N", "2i", 0.0729, 0.731, 0.2742], ["N", "2i", 0.3425, 0.0152, 0.2723], ["N", "2i", 0.4713, 0.2057, 0.6091]], "relaxed_in": "r²SCAN+rVV10", "starting_structure": "a measured one from the Crystallography Open Database"}, "ground_state": {"method": "r²SCAN+rVV10", "program": "dft", "energy_above_hull_meV_per_atom": 285, "magnetic_order": "none"}, "notes_on_the_results": {"notes": ["By Löwdin's projections, N2's p orbital along the axis of Vzz holds 1.51 electrons, and the two across it 1.11 each on average; N3's p orbital along the axis of Vzz holds 1.53 electrons, and the two across it 1.18 each on average; N5's p orbital along the axis of Vzz holds 1.65 electrons, and the two across it 1.29 each on average. These counts move charge from anions to cations, so they compare only between sites with like neighbours, and to about 0.03 electron. In our tests such counts followed large changes of a gradient, but not always those of about 10%.", "Where the asymmetry is near 1, Vzz's sign and axis say little.", "The remaining notes are on the crystal's structure and ground state.", "Its volume ends 6% smaller than in the measured structure from which it began. The calculation leaves out thermal and zero-point expansion."]}, "run_times": {"this_property": ["r²SCAN+rVV10 single point with electric field gradients (42 atoms, 120 k-points): 35 s on 16 vCPUs (Intel Xeon).", "r²SCAN+rVV10 single point (42 atoms, 120 k-points): 19 s on 16 vCPUs (AMD EPYC).", "Together these used 14 vCPU-minutes."]}}